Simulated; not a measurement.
{"formula": "C6H16F6N2OTi", "space_group": "P-1", "property": "electric field gradients and quadrupole couplings", "method": {"name": "r²SCAN+rVV10", "program": "dft", "known_error": "In our tests on 74 crystals, 83 quadrupole couplings of various elements lay typically 10% from the measured ones, and within 25% four times in five, though small ones can be far off."}, "notes": ["The gradients are for atoms at rest. Vzz is the tensor's principal value of largest size. A coupling is the size of eQVzz/h, for the isotope's tabulated quadrupole moment Q (Stone, IAEA, INDC(NDS)-0833, 2021). A site's number counts its element's sites in the structure's order.", "Our tests had no ²H, and no ¹⁴N in a molecule. Where water or a CH₃, NH₃ or NH₄ group turns, a measured coupling is an average, and can be far smaller.", "The remaining notes are on the crystal's structure and ground state.", "In a crystal of molecules, the gap in r²SCAN+rVV10 was typically 35 to 45% narrower than by G₀W₀ in our tests."], "caution": "Some of these results are doubtful; see the notes after them.", "values": {"sites": {"N1": {"Vzz_1e21_V_per_m2": -2.36, "asymmetry": 0.08, "Vzz_axis": "towards a neighbouring H", "isotope": "14N", "quadrupole_coupling_size_MHz": 1.17, "highest_NQR_line_MHz": 0.899}, "N2": {"Vzz_1e21_V_per_m2": -2.74, "asymmetry": 0.11, "Vzz_axis": "towards a neighbouring H", "isotope": "14N", "quadrupole_coupling_size_MHz": 1.35, "highest_NQR_line_MHz": 1.05}, "H1": {"Vzz_1e21_V_per_m2": 2.62, "asymmetry": 0.07, "isotope": "2H", "quadrupole_coupling_size_MHz": 0.181, "highest_NQR_line_MHz": 0.139}, "H2": {"Vzz_1e21_V_per_m2": 2.62, "asymmetry": 0.06, "isotope": "2H", "quadrupole_coupling_size_MHz": 0.181, "highest_NQR_line_MHz": 0.138}, "H3": {"Vzz_1e21_V_per_m2": 2.62, "asymmetry": 0.07, "isotope": "2H", "quadrupole_coupling_size_MHz": 0.181, "highest_NQR_line_MHz": 0.139}, "H4": {"Vzz_1e21_V_per_m2": 2.59, "asymmetry": 0.04, "isotope": "2H", "quadrupole_coupling_size_MHz": 0.179, "highest_NQR_line_MHz": 0.136}, "H5": {"Vzz_1e21_V_per_m2": 2.64, "asymmetry": 0.06, "isotope": "2H", "quadrupole_coupling_size_MHz": 0.183, "highest_NQR_line_MHz": 0.14}, "H6": {"Vzz_1e21_V_per_m2": 3.75, "asymmetry": 0.12, "isotope": "2H", "quadrupole_coupling_size_MHz": 0.259, "highest_NQR_line_MHz": 0.202}, "H7": {"Vzz_1e21_V_per_m2": 2.68, "asymmetry": 0.06, "isotope": "2H", "quadrupole_coupling_size_MHz": 0.185, "highest_NQR_line_MHz": 0.142}, "H8": {"Vzz_1e21_V_per_m2": 2.61, "asymmetry": 0.08, "isotope": "2H", "quadrupole_coupling_size_MHz": 0.18, "highest_NQR_line_MHz": 0.139}, "H9": {"Vzz_1e21_V_per_m2": 2.64, "asymmetry": 0.06, "isotope": "2H", "quadrupole_coupling_size_MHz": 0.183, "highest_NQR_line_MHz": 0.14}, "H10": {"Vzz_1e21_V_per_m2": 2.69, "asymmetry": 0.05, "isotope": "2H", "quadrupole_coupling_size_MHz": 0.186, "highest_NQR_line_MHz": 0.142}, "H11": {"Vzz_1e21_V_per_m2": 2.64, "asymmetry": 0.07, "isotope": "2H", "quadrupole_coupling_size_MHz": 0.182, "highest_NQR_line_MHz": 0.14}, "H12": {"Vzz_1e21_V_per_m2": 3.65, "asymmetry": 0.12, "isotope": "2H", "quadrupole_coupling_size_MHz": 0.252, "highest_NQR_line_MHz": 0.196}, "H13": {"Vzz_1e21_V_per_m2": 2.71, "asymmetry": 0.07, "isotope": "2H", "quadrupole_coupling_size_MHz": 0.187, "highest_NQR_line_MHz": 0.144}, "H14": {"Vzz_1e21_V_per_m2": 2.14, "asymmetry": 0.06, "isotope": "2H", "quadrupole_coupling_size_MHz": 0.148, "highest_NQR_line_MHz": 0.113}, "H15": {"Vzz_1e21_V_per_m2": 2.61, "asymmetry": 0.08, "isotope": "2H", "quadrupole_coupling_size_MHz": 0.181, "highest_NQR_line_MHz": 0.139}, "H16": {"Vzz_1e21_V_per_m2": 2.66, "asymmetry": 0.07, "isotope": "2H", "quadrupole_coupling_size_MHz": 0.184, "highest_NQR_line_MHz": 0.141}, "Ti1": {"Vzz_1e21_V_per_m2": 2.08, "asymmetry": 0.65, "isotope": "49Ti", "quadrupole_coupling_size_MHz": 12.4, "highest_NQR_line_MHz": 2.54}, "Ti2": {"Vzz_1e21_V_per_m2": -1.6, "asymmetry": 0.65, "isotope": "49Ti", "quadrupole_coupling_size_MHz": 9.57, "highest_NQR_line_MHz": 1.96}, "C1": {"Vzz_1e21_V_per_m2": 3.94, "asymmetry": 0.5}, "C2": {"Vzz_1e21_V_per_m2": 3.77, "asymmetry": 0.45}, "C3": {"Vzz_1e21_V_per_m2": 3.93, "asymmetry": 0.43}, "C4": {"Vzz_1e21_V_per_m2": 4.03, "asymmetry": 0.5}, "C5": {"Vzz_1e21_V_per_m2": 3.88, "asymmetry": 0.48}, "C6": {"Vzz_1e21_V_per_m2": 4.05, "asymmetry": 0.48}, "O": {"Vzz_1e21_V_per_m2": -13.4, "asymmetry": 0.83, "isotope": "17O", "quadrupole_coupling_size_MHz": 8.31, "highest_NQR_line_MHz": 2.26}, "F1": {"Vzz_1e21_V_per_m2": 3.99, "asymmetry": 0.47}, "F2": {"Vzz_1e21_V_per_m2": 3.95, "asymmetry": 0.1}, "F3": {"Vzz_1e21_V_per_m2": 3.84, "asymmetry": 0.83}, "F4": {"Vzz_1e21_V_per_m2": 4.12, "asymmetry": 0.17}, "F5": {"Vzz_1e21_V_per_m2": 3.83, "asymmetry": 0.4}, "F6": {"Vzz_1e21_V_per_m2": 5.97, "asymmetry": 0.05}}}, "structure": {"cell": {"a": 6.658, "b": 6.673, "c": 12.976, "alpha": 81.11, "beta": 87.5, "gamma": 64.57}, "sites": [["N", "2i", 0.2572, 0.2554, 0.1721], ["N", "2i", 0.4596, 0.3573, 0.2961], ["H", "2i", 0.0087, 0.3499, 0.2822], ["H", "2i", 0.0253, 0.4369, 0.8266], ["H", "2i", 0.1586, 0.5482, 0.3669], ["H", "2i", 0.1672, 0.2191, 0.1208], ["H", "2i", 0.2126, 0.6821, 0.2461], ["H", "2i", 0.2127, 0.5072, 0.5751], ["H", "2i", 0.2843, 0.9719, 0.2774], ["H", "2i", 0.3038, 0.5018, 0.0668], ["H", "2i", 0.2754, 0.7797, 0.8024], ["H", "2i", 0.352, 0.9835, 0.6446], ["H", "2i", 0.3744, 0.1403, 0.4038], ["H", "2i", 0.4577, 0.3269, 0.5751], ["H", "2i", 0.4246, 0.4814, 0.8282], ["H", "2i", 0.4533, 0.5942, 0.6549], ["H", "2i", 0.5039, 0.2216, 0.0603], ["H", "2i", 0.4727, 0.0598, 0.7958], ["Ti", "1a", 0, 0, 0], ["Ti", "1b", 0, 0, 0.5], ["C", "2i", 0.0925, 0.4318, 0.2299], ["C", "2i", 0.2203, 0.5247, 0.2885], ["C", "2i", 0.392, 0.0509, 0.2473], ["C", "2i", 0.4086, 0.3411, 0.1121], ["C", "2i", 0.439, 0.6393, 0.809], ["C", "2i", 0.4754, 0.1276, 0.3348], ["O", "2i", 0.3447, 0.4187, 0.6197], ["F", "2i", 0.037, 0.2664, 0.4886], ["F", "2i", 0.0417, 0.9525, 0.6442], ["F", "2i", 0.064, 0.7262, 0.9518], ["F", "2i", 0.1414, 0.0837, 0.886], ["F", "2i", 0.2673, 0.8722, 0.0779], ["F", "2i", 0.3074, 0.8343, 0.4848]], "relaxed_in": "r²SCAN+rVV10", "starting_structure": "a measured one from the Crystallography Open Database"}, "ground_state": {"method": "r²SCAN+rVV10", "program": "dft", "energy_above_hull_meV_per_atom": 117, "magnetic_order": "none"}, "notes_on_the_results": {"notes": ["By Löwdin's projections, N1's p orbital along the axis of Vzz holds 1.37 electrons, and the two across it 1.22 each on average; N2's p orbital along the axis of Vzz holds 1.38 electrons, and the two across it 1.22 each on average. These counts move charge from anions to cations, so they compare only between sites with like neighbours, and to about 0.03 electron. In our tests an imbalance of under 0.2 electron followed the gradient poorly.", "Where the asymmetry is near 1, Vzz's sign and axis say little.", "The remaining notes are on the crystal's structure and ground state.", "Its volume ends 7% smaller than in the measured structure from which it began. The calculation leaves out thermal and zero-point expansion."]}, "run_times": {"this_property": ["r²SCAN+rVV10 single point with electric field gradients (64 atoms, 96 k-points): 35 s on 16 vCPUs (Intel Xeon).", "r²SCAN+rVV10 single point (64 atoms, 96 k-points): 83 s on 16 vCPUs (Intel Xeon).", "Together these used 31 vCPU-minutes."]}}